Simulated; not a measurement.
{"formula": "Y2PdAg", "space_group": "Fm-3m", "property": "optical response and colour of a metal", "method": {"name": "r²SCAN", "program": "dft", "known_error": "In our tests on 21 metals, its reflectance near 633 nm missed the measured one by 4 percentage points in the median, but by 19 to 28 in copper, TiN and AuAl₂, and in an earlier test by 38 in VN."}, "notes": ["The spectrum is that of independent particles, without local fields or spin–orbit coupling. The free electrons' damping isn't calculated, but taken as 0.1 eV. The transitions between bands are smeared by 0.1 eV, and their lifetimes, which would smooth peaks and dips, are left out.", "A reflectance is a flat surface's at normal incidence, and the colour is that of its mirror reflection in daylight. They and ε are means over polarisations. The film is free-standing and has that mean ε, and the sunlight is AM1.5G. The sphere is far smaller than the wavelength, and a value for a range is a mean over photon energy. The dip is the lowest clear local minimum from 390 to 750 nm, and its place is only rough.", "r²SCAN puts the filled d bands of Ag too high, so any transitions from them begin too low, in a true metal by some tenths of an eV.", "The lowest plasmon is taken as the first energy at which ε₁ rises through zero with an ε₂ under 2, or under 5 if that zero is sharp. The strongest peak of energy loss can lie far higher. Over 8 eV ε₁ often grazes zero, so the plasmon can be many eV wide, and another zero could have counted. Its energy hasn't been tested against measurement."], "values": {"unscreened_plasma_energy_of_free_electrons_eV": 5.53, "lowest_plasmon_eV": 10.97, "interband_onset_eV": null, "reflectance_percent": {"450 nm": 27, "550 nm": 46, "633 nm": 49, "650 nm": 50}, "permittivity_at_633_nm": {"ε1": -3.2, "ε2": 7.5}, "dip_in_reflectance": {"wavelength_nm": 420, "reflectance_percent": 24}, "interband_ε2": {"0.5 eV": 31, "0.75 eV": 19, "1 eV": 14, "1.25 eV": 7.9, "1.5 eV": 5.0, "2 eV": 7.2, "3 eV": 4.9, "5 eV": 7.5}, "plasmonic_quality_−ε1/ε2_at_633_nm": 0.42, "colour_CIELAB": {"L*": 72, "a*": -1, "b*": 21, "C*": 21}, "sunlight_absorbed_by_an_opaque_piece_percent": 38, "daylight_through_a_10_nm_film_percent": 53, "absorption_of_a_small_sphere_in_water_um2_per_um3": {"400 to 700 nm": 33, "700 to 1350 nm": 9.0}, "mean_interband_ε2_from_800_to_2500_nm": 14}, "structure": {"cell": {"a": 7.119}, "sites": [["Y", "8c", 0.25, 0.25, 0.25], ["Pd", "4a", 0, 0, 0], ["Ag", "4b", 0.5, 0.5, 0.5]], "relaxed_in": "r²SCAN", "starting_structure": "a calculated one from the Alexandria database"}, "ground_state": {"method": "r²SCAN", "program": "dft", "energy_above_hull_meV_per_atom": 31, "magnetic_order": "none"}, "notes_on_the_results": {"notes": ["The mean ε₁ first rises through zero at 2.65 eV, but with an ε₂ of 5.0 that is too damped to count as a plasmon. With such a loss a zero counts only if its width is under a fifth of its energy, and this one's width is 1.58 eV. The lowest zero that is sharp, or has little loss, is the plasmon at 10.97 eV.", "Up to 8 eV, the mean ε₂ of the transitions between bands has local peaks of 7.2 at 2.0 eV and 9.0 at 4.2 eV. It is already over 1 at 0.3 eV, the lowest energy that is looked at, so no onset is given. A clear window, in which it stays under 1 just above the plasmon, is looked for only where the plasmon lies under 5 eV.", "Between 0.5 and 5 eV, a small sphere of it in water absorbs with its most prominent peak at 2.35 eV, where its cross-section for each volume is 40 μm² per μm³ and ε is −1.8 + 5.7i. The sphere's plasmon needs ε₁ near −3.5 and a small ε₂."]}, "run_times": {"this_property": ["r²SCAN single point with independent-particle optics (4 atoms, 9×9×9 k-mesh, 73 bands, k·p interpolation between the k-points): 42 s on 4 vCPUs (Intel Xeon)."]}}